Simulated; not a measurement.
{"formula": "BaGa2Cl8", "space_group": "P2/c", "property": "refractive index and optical absorption", "method": {"name": "r²SCAN+rVV10 by independent particles, moved to HSE06's gap, without excitons, local fields, phonons or spin–orbit coupling", "program": "dft", "known_error": "In our tests on 54 crystals with direct gaps over 1.2 eV, it missed the refractive index measured below the gap by 3% on average, while Abbe numbers were about a quarter too high, and absorption near the edge was often only half the measured."}, "notes": ["Local fields would lower the index and the absorption most for light polarised perpendicular to its layers. In our tests on four layered semiconductors, that index less the one within the layers was 0.2 to 0.6 too high, so a large birefringence may be half the real one, and a small one many times too small or of the wrong sign.", "The onsets rest on HSE06's gap, which is too narrow in such halides, and leave out excitons, which lower a real edge and so take back part of that error. In our tests on five, that gap lay from 1.5 eV under the measured edge of absorption to 0.3 above it.", "The remaining notes are on the crystal's structure and ground state.", "The gap of a halide in r²SCAN+rVV10 is typically 25 to 35% too narrow, by our tests."], "structure": {"cell": {"a": 7.636, "b": 7.045, "c": 12.456, "beta": 103.67}, "sites": [["Ba", "2e", 0, 0.1388, 0.25], ["Ga", "4g", 0.2163, 0.2843, 0.9497], ["Cl", "4g", 0.0714, 0.213, 0.6043], ["Cl", "4g", 0.2692, 0.4309, 0.3966], ["Cl", "4g", 0.2956, 0.277, 0.1298], ["Cl", "4g", 0.3588, 0.076, 0.8726]], "relaxed_in": "r²SCAN+rVV10", "starting_structure": "a guess, made by putting other elements into another crystal's structure, and relaxing or resizing it with learned potentials"}, "values": {"refractive_index_at_long_wavelengths": 1.68, "electronic_permittivity": 2.84, "refractive_index_at_589_nm": 1.71, "birefringence_at_long_wavelengths": 0.007, "birefringence_at_589_nm": 0.008, "abbe_number": 44, "onset_of_direct_absorption_at_1_per_μm_eV": 6.05, "onset_above_band_gap_eV": 0.14, "onset_of_direct_absorption_at_10_per_μm_eV": 6.53, "direct_absorption_at_589_nm_per_μm": 0, "efficiency_of_an_ideal_solar_cell_0.5_μm_thick_by_direct_absorption_percent": 0.0}, "ground_state": {"method": "r²SCAN+rVV10", "program": "dft", "energy_above_hull_meV_per_atom": 0, "magnetic_order": "none"}, "notes_on_the_results": {"notes": ["Every transition is moved up by 0.91 eV, which makes the least direct gap 5.91 eV, as in HSE06. That is also its band gap.", "The transition across r²SCAN+rVV10's least direct gap, at Γ, is weak: its Kane energy 2|p|²/m is 0.74 eV, as a mean over polarisations. The first transition at that point whose mean Kane energy is 1 eV or more lies 0.15 eV higher.", "Some polarisation reaches 1 per μm at 5.93 eV, and at 6.12 eV all of them do, a spread of 0.19 eV. The first polarisation lies at 50° from c and the last along b, 90° apart.", "Up to 13 eV, the mean ε₂, smoothed by 0.1 eV, has a peak of 5.9 at 9.2 eV."]}, "run_times": {"this_property": ["HSE06 single point with band energies (22 atoms, 12 k-points, bands at 6 k-points): 35 s on 32 vCPUs (Intel Xeon).", "r²SCAN+rVV10 single point with independent-particle optics (22 atoms, 24 k-points, 216 bands, k·p interpolation between the k-points): 33 s on 16 vCPUs (AMD EPYC).", "r²SCAN+rVV10 single point with independent-particle optics (22 atoms, 24 k-points, 1 k-point for the optics, 73 empty bands): 28 s on 16 vCPUs (Intel Xeon).", "Together these used 35 vCPU-minutes."]}}